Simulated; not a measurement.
{"formula": "MnRh5Se8", "space_group": "F-43m", "property": "electric field gradients and quadrupole couplings", "method": {"name": "r²SCAN", "program": "dft", "known_error": "In our tests on 74 crystals, none a known magnet or with a U, 83 quadrupole couplings lay typically 10% from the measured ones, but small ones can be far off, and in four salts with nearly degenerate d orbitals Fe's Mössbauer splittings were mostly 1.6 to 3 times too large."}, "notes": ["The gradients are for atoms at rest. Vzz is the tensor's principal value of largest size. A site's number counts its element's sites in the structure's order.", "The gradients are those of the magnetic state, whose order, uneven filling of the orbitals or slight distortion can give a site a gradient or an asymmetry that the structure's symmetry forbids. Where it makes a site's atoms differ, the largest is given.", "The remaining notes are on the crystal's structure and ground state.", "r²SCAN can choose the wrong magnetic order, or give one to a crystal that really has none."], "caution": "The crystal's structure or ground state is in some doubt; see the notes after the results.", "structure": {"cell": {"a": 10.426}, "sites": [["Mn", "4a", 0, 0, 0], ["Rh", "4c", 0.25, 0.25, 0.25], ["Rh", "16e", 0.6245, 0.6245, 0.6245], ["Se", "16e", 0.386, 0.386, 0.386], ["Se", "16e", 0.8633, 0.8633, 0.8633]], "relaxed_in": "r²SCAN", "starting_structure": "a calculated one from the Alexandria database"}, "values": {"sites": {"Mn": {"Vzz_1e21_V_per_m2": 0.0}, "Rh1": {"Vzz_1e21_V_per_m2": 0.0}, "Rh2": {"Vzz_1e21_V_per_m2": -3.35, "asymmetry": 0.0, "Vzz_axis": "along ⟨111⟩"}, "Se1": {"Vzz_1e21_V_per_m2": 5.28, "asymmetry": 0.0}, "Se2": {"Vzz_1e21_V_per_m2": -2.13, "asymmetry": 0.0}}}, "ground_state": {"method": "r²SCAN", "program": "dft", "energy_above_hull_meV_per_atom": 42, "magnetic_order": "ferrimagnetic"}, "notes_on_the_results": {"notes": ["By Löwdin's projections, Rh2's d orbitals hold 8.16 electrons, and dxy + dx²−y² − (dxz + dyz)/2 − dz² is −0.03, with z along the axis of Vzz. These counts move charge from anions to cations, so they compare only between sites with like neighbours, and to about 0.03 electron. A positive imbalance makes Vzz more positive, but uneven p orbitals, which aren't counted, often outweigh it.", "The remaining notes are on the crystal's structure and ground state.", "Calculated moments can open a gap as narrow as this crystal's in one that is really a metal, as r²SCAN's do in TaSe₂, though a real gap may also be wider.", "The ground state leaves out spin–orbit coupling, which is strong on Rh, and can change or remove the moments, and with them the order and any gap."]}, "run_times": {"this_property": ["r²SCAN single point with electric field gradients (14 atoms, 5×5×5 k-mesh, spin-polarised): 75 s on 4 vCPUs (Intel Xeon).", "r²SCAN single point (14 atoms, 5×5×5 k-mesh, spin-polarised): 79 s on 4 vCPUs (AMD EPYC).", "Together these used 10 vCPU-minutes."]}}